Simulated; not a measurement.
{"formula": "Ca2AuN", "space_group": "R3m", "property": "effective masses", "method": {"name": "r²SCAN without spin–orbit coupling or phonons, as the bare bands' conductivity masses, averaged over each edge's carriers at 300 K", "program": "The DFT code and BoltzTraP2 26.3.1", "known_error": "We have no test on bands as narrow as its holes', whose masses depend strongly on the functional, and whose real carriers often hop as small polarons, while in our tests the electrons' masses of 12 semiconductors were 8% off HSE06's."}, "notes": ["A carrier's mass is the harmonic mean over directions.", "The distance to the next band is the least at one k-point, among the states within 0.1 eV of the edge.", "Spin–orbit coupling on its heavy atoms can change the masses markedly.", "Coordinates of k are in the reciprocal axes of the conventional cell.", "The remaining notes are on the crystal's structure and ground state.", "With spin–orbit coupling a gap in r²SCAN is usually too narrow, so it needn't be nearer the real one than the gap without."], "values": {"electron_mass_mₑ": 0.19, "electron_masses_by_direction_mₑ": {"in the ab plane": 0.14, "along c": 1.1}, "electron_density_of_states_mass_mₑ": 0.71, "effective_density_of_conduction_states_at_300_K_per_cm3": 1.5e+19, "conduction_bottom_at": "zone-boundary point k = (0, 0.5, 1)", "distance_to_the_next_conduction_band_eV": 2.04, "hole_mass_mₑ": 3.5, "hole_masses_by_direction_mₑ": {"in the ab plane": 3.0, "along c": 5.1}, "hole_density_of_states_mass_mₑ": 12, "effective_density_of_valence_states_at_300_K_per_cm3": 1.1e+21, "valence_top_at": "near k = (0.29, 0.31, 1.44)", "distance_to_the_next_valence_band_eV": 0.0}, "structure": {"cell": {"a": 3.621, "c": 21.255}, "sites": [["Ca", "3a", 0, 0, 0], ["Ca", "3a", 0, 0, 0.2167], ["Au", "3a", 0, 0, 0.4414], ["N", "3a", 0, 0, 0.6074]], "relaxed_in": "r²SCAN", "starting_structure": "a calculated one from the Alexandria database"}, "ground_state": {"method": "r²SCAN", "program": "dft", "energy_above_hull_meV_per_atom": 24, "magnetic_order": "none"}, "notes_on_the_results": {"notes": ["The remaining notes are on the crystal's structure and ground state.", "The crystal lies 24 meV per atom above another structure of this formula, a measured one (COD 1510065) in space group Cmcm.", "At its size, the gap in r²SCAN is typically 20 to 40% too narrow, by our tests, and can be under half the real one."]}, "run_times": {"this_property": ["r²SCAN single point with band energies, 7 runs (4 atoms, 338 k-points): from 7 s (bands at 1 k-point) to 22 s (bands at 320 k-points) on 4 vCPUs (AMD EPYC), summing to 1.7 min.", "BoltzTraP2, band interpolation and Boltzmann transport (4 atoms, 3 bands, 663 irreducible k-points): 39 s on 4 vCPUs (AMD EPYC).", "Together these used 9.4 vCPU-minutes."]}}